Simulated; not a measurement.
{"formula": "Ca3SiO5", "space_group": "P6_3mc", "property": "Pockels effect", "method": {"name": "r²SCAN perturbation theory for χ⁽²⁾, the Raman tensors, the Born charges and the vibrations at Γ, in a clamped cell at 0 K and at low optical frequency", "program": "The DFT code, with our own scripts for combining those by Veithen, Gonze and Ghosez's formula", "known_error": "In our tests on ten bulk crystals with gaps over 1.5 eV in r²SCAN, a main entry was typically 16% from the measured one and 0.6 to 1.3 times it, but three or four times off against films of AlN and GaN, and other entries were rougher."}, "notes": ["r is in Voigt's notation, with x along a and z along c. Symmetry gives the entries that aren't listed, and all change sign in the inverted crystal.", "Each largest value is over all polarisations of the light and directions of the field. The field's sense, which isn't given, is the one that makes r positive, and its parts' signs follow that.", "A field E changes the refractive index n by −n³rE/2.", "The remaining notes are on the crystal's structure and ground state.", "The gap in r²SCAN is typically 20 to 30% too narrow, by our tests."], "values": {"largest_r_pm_per_V": 1.9, "largest_n3r_pm_per_V": 9.93, "largest_n3r_over_the_permittivity_along_the_field_pm_per_V": 0.73, "of_the_largest_r": {"light_polarised": "along c", "field": "along c", "electrons_part_pm_per_V": 0.42, "ions_part_pm_per_V": 1.48, "clamped_permittivity_along_the_field": 13.7, "vibrations_that_give_most": [{"frequency_cm-1": 159, "part_pm_per_V": 1.42, "kinetic_energy": "46% on O, 39% on Ca and 15% on Si"}, {"frequency_cm-1": 361, "part_pm_per_V": -0.32, "kinetic_energy": "81% on Ca and 18% on O"}, {"frequency_cm-1": 340, "part_pm_per_V": 0.31, "kinetic_energy": "74% on O and 26% on Ca"}]}, "r_pm_per_V": {"r33": 1.9, "r13": -0.81, "r51": -0.52}, "electrons_parts_pm_per_V": {"r33": 0.42, "r13": -0.3, "r51": -0.3}, "ions_parts_pm_per_V": {"r33": 1.48, "r13": -0.51, "r51": -0.22}, "refractive_indices_for_light_polarised": {"across c": 1.733, "along c": 1.737}}, "measured": ["Measured on Ca3SiO5 (phase not stated): refractive index 1.723 (at 589 nm, in the basal plane).", "Measured on Ca3SiO5 (hatrurite, R3m): refractive index 1.718 (at 589 nm, along c).", "Measured on Ca3SiO5 (phase not stated): refractive index 1.722 (at 589 nm, in the basal plane).", "Measured on Ca3SiO5 (phase not stated): refractive index 1.724 (at 589 nm, in the basal plane).", "Measured on Ca3SiO5 (hexagonal, R3m): refractive index 1.716 (at 589 nm, along c)."], "structure": {"cell": {"a": 7.193, "c": 5.464}, "sites": [["Ca", "6c", 0.1511, 0.8489, 0], ["Si", "2b", "1/3", "2/3", 0.464], ["O", "2a", 0, 0, 0.2573], ["O", "2b", "1/3", "2/3", 0.161], ["O", "6c", 0.2095, 0.7905, 0.5631]], "relaxed_in": "r²SCAN", "starting_structure": "a calculated one from the Materials Project"}, "ground_state": {"method": "r²SCAN", "program": "dft", "energy_above_hull_meV_per_atom": 28, "magnetic_order": "none"}, "notes_on_the_results": {"notes": ["The electrons' response keeps r²SCAN's own gap, which is about 3.4 eV on its k-mesh, though a mesh can miss the band edges. The cell is clamped, as above its acoustic resonances, so the part that a piezoelectric strain adds is left out.", "The product n³r is largest for about the same light and field as r.", "The ratio of n³r to the clamped permittivity along the field is largest for about the same light and field as r.", "The remaining notes are on the crystal's structure and ground state.", "Another structure of this formula, one from the Materials Project in space group P-1, lies 12 meV per atom below the crystal."]}, "run_times": {"this_property": ["r²SCAN DFPT Raman tensors and χ⁽²⁾ with their ground state (18 atoms, 3×3×3 k-mesh, 80-point k-mesh for the density and further k-points of its own for the field's response): 36 s on 16 vCPUs (AMD EPYC).", "r²SCAN DFPT Γ-point phonons, permittivity and Born charges with their ground state (18 atoms, 80 k-points, further k-points of its own for the field's response): 43 s on 16 vCPUs (AMD EPYC).", "Together these used 21 vCPU-minutes."]}}